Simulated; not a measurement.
{"fragment": "ring-C6", "formula": "C6", "abbreviations": {"ring-C6": "a ring of bare carbon atoms, C6"}, "face": "Mo₃Si(110)", "about": "Part of a survey of atoms and small clusters of C, B, Si and P, some with N or O, which a precursor or co-reactant might leave in the thermal atomic layer deposition of Mo3Si on itself. The slab was cut from the crystal at rev-vdW-DF2's lattice (a = 4.891 Å), and is 6.7 Å thick, with its lowest 44% of atoms held and Si outermost. In rev-vdW-DF2 it had the lowest surface energy of 15 endings of 5 low-index faces that aren't polar, each in its smallest cell, at chemical potentials midway between those of the film's equilibria with its two neighbouring solids. In rev-vdW-DF2's tests of this slab with Cl, CO and an adatom, a finer k-mesh than the energies' moved an energy of adsorption by up to 0.008 eV (0.5%), a wider cell (where the site was the same) by 0.005 eV (0.3%), and more held layers by 0.05 eV (3.1%), where the percentages are of those energies' mean size.", "method": "Plane-wave PAW DFT. rev-vdW-DF2 made the structures and vibrations, from starts that learned potentials proposed, and r²SCAN+rVV10, optB88-vdW and RPBE are single points on those structures. optB88-vdW is close kin to rev-vdW-DF2, so their agreement shows little, and RPBE has no dispersion, so it binds large fragments too weakly. A star marks what is adsorbed. Each fragment is alone in its cell on a clean face, where a film that grows is crowded and rough. Energies are electronic, with no zero-point energy unless they say so. The slab is Mo48Si24, with its lowest 32 atoms held, in a cell of 1.35 nm² by 22.5 Å, with a dipole correction. Its k-mesh is 2×2 shifted for structures and 3×3 shifted for energies, which are extrapolated from a Gaussian smearing of 0.2 eV. Each energy had a search for lower electronic states. rev-vdW-DF2's also tested for a magnet, and the other methods have spin only where it found one. Free molecules and solids were relaxed in rev-vdW-DF2 too, in cells and meshes of their own, and each method has one cutoff for them and the slab. Atoms count as bonded within 1.22 times the sum of their covalent radii plus 0.1 Å, and hollows of different stacking aren't told apart. Wavenumbers are with the slab held still, so by the reduced mass the stretch of a bond to one of its atoms is too low, by up to about half where that atom is much the lighter.", "search": "The learned potential PET-MAD relaxed 112 starts, which were made by docking it at random sites. It then tried 96 changes to the lowest. Another learned potential relaxed 144 more starts. DFT relaxed 2 of the proposed structures.", "known_errors": ["Against 9 binding energies of H, O and small molecules on Ru, Rh and Ir, derived from measurements, the mean absolute error was 0.33 eV (29% of the mean size) in rev-vdW-DF2, 0.49 (43%) in r²SCAN+rVV10, 0.33 (29%) in optB88-vdW and 0.29 (25%) in RPBE. In rev-vdW-DF2, all of them were too strong. RPBE's error is mostly that of NH₃ and two alkanes, which it binds too weakly or not at all. In rev-vdW-DF2, 7 differences between them of over 0.2 eV (0.61 on average) were 25% off, and 100% had the right sign. So rev-vdW-DF2 missed our pass mark (0.2 eV and 25%, with differences under 50% off and 85% right in sign). Trends between faces are barely tested. No measured case had a halogen, a precursor or a large ligand, or was on Mo or a compound.", "No measured case had B, Si, P, a bare cluster or a C–C scission, and the error in an energy of formation grows with each atom.", "A random 75 early fragments were searched again, about three times as hard and from another seed. In rev-vdW-DF2 that found a state over 0.1 eV lower (3% of a mean formation energy) in 6 of them, by at most 0.8 eV. The larger ones among them had had about 50 to 65 starts on PET-MAD, where later ones have 112."], "first_starts_that_became_something_else_on_PET-MAD": {"[C]1[C][C]2[C][C]2[C]1*": 1}, "formation_energy_eV": {"reaction": "6 CH4(g) → ring-C6* + 12 H2(g)", "rev-vdW-DF2": 11.2, "r²SCAN+rVV10": 12.54, "optB88-vdW": 11.3, "RPBE": 13.06, "range": "1.86 eV, 15% of their mean size (1.34 eV without RPBE)", "signs": "agree"}, "formation_energy_per_atom_eV": {"rev-vdW-DF2": 1.87, "r²SCAN+rVV10": 2.09, "optB88-vdW": 1.88, "RPBE": 2.18}, "in_rev-vdW-DF2": {"bonded": "C to 1 Mo and 1 Si (×3); C to 2 Mo (×2); C to 1 Mo", "bonds_to_the_slab_Å": {"C1–Si(s)": [1.89], "C1–Mo(s)": [2.27], "C2–Mo(s)": [2.22, 2.28], "C3–Si(s)": [1.87], "C3–Mo(s)": [2.35], "C4–Mo(s)": [2.22, 2.28], "C5–Si(s)": [1.89], "C5–Mo(s)": [2.27], "C6–Mo(s)": [2.31]}, "own_bonds_Å": {"C1–C2": 1.48, "C2–C3": 1.43, "C3–C4": 1.43, "C4–C5": 1.48, "C1–C6": 1.42, "C5–C6": 1.42}, "bader_charge_e": -3.24, "bader_charges_e": {"C1": -0.75, "C2": -0.4, "C3": -0.75, "C4": -0.4, "C5": -0.75, "C6": -0.2}, "work_function_eV": {"clean": 4.7, "with_it": 4.86}, "d_band_centre_of_the_bonded_atoms_when_clean_eV": -0.28, "moment_of_the_cell_μB": 0.24, "largest_move_of_a_slab_atom_Å": 0.44, "wavenumbers_cm-1": "229 270 329 342 433 462 492 550 639 640 672 857 945 964 1040 1085 1212 1234", "poses_and_their_eV_above_it_on_the_structures_mesh": [["C to 1 Mo and 1 Si (×3); C to 2 Mo (×2); C to 1 Mo", 0.0], ["C to 1 Mo and 1 Si (×3); C to 2 Mo and 1 Si; C to 2 Mo (×2)", 1.27]], "structure_Å": "C1 0.00 0.00 1.31; C2 -0.87 -1.18 1.13; C3 -0.22 -2.46 1.20; C4 1.20 -2.64 1.13; C5 2.02 -1.43 1.31; C6 1.40 -0.16 1.45; Mo(s) 0.70 -1.15 -0.52; Si(s) -0.89 1.14 0.10; Mo(s) -2.35 -1.30 -0.51; Si(s) -1.05 -3.63 0.01; Mo(s) 1.58 -4.08 -0.51; Si(s) 3.40 -1.89 0.10"}, "run_times": ["a search for a fragment's poses with the learned potential PET-MAD (78 atoms): 542 s on 16 vCPUs (AMD EPYC).", "relaxations with a learned potential, and not DFT (78 atoms): 12 s on one shared H100.", "rev-vdW-DF2 relaxation of a slab, 3 runs (72 to 78 atoms): 31 to 90 s each on 16 vCPUs (AMD EPYC, Intel Xeon).", "rev-vdW-DF2 single point on a slab, with a search for lower electronic states, 3 runs (72 to 78 atoms): 19 to 468 s each on 16 vCPUs (AMD EPYC).", "r²SCAN+rVV10 single point on a slab, with a search for lower electronic states, 2 runs (72 to 78 atoms): 95 to 319 s each on 16 vCPUs (AMD EPYC).", "optB88-vdW single point on a slab, with a search for lower electronic states, 2 runs (72 to 78 atoms): 30 to 459 s each on 16 vCPUs (AMD EPYC).", "RPBE single point on a slab, with a search for lower electronic states, 2 runs (72 to 78 atoms): 39 to 267 s each on 16 vCPUs (AMD EPYC).", "rev-vdW-DF2 force constants of an adsorbate by finite differences in the DFT code (78 atoms): 493 s on 16 vCPUs (AMD EPYC)."]}